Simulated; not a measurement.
{"formula": "MgPd9Cu2", "space_group": "P4/mmm", "property": "optical response and colour of a metal", "method": {"name": "r²SCAN", "program": "dft", "known_error": "In our tests on 21 metals, its reflectance near 633 nm missed the measured one by 4 percentage points in the median, but by 19 to 28 in copper, TiN and AuAl₂, and in an earlier test by 38 in VN."}, "notes": ["The spectrum is that of independent particles, without local fields or spin–orbit coupling. The free electrons' damping isn't calculated, but taken as 0.1 eV. The transitions between bands are smeared by 0.1 eV, and their lifetimes, which would smooth peaks and dips, are left out.", "A reflectance is a flat surface's at normal incidence, and the colour is that of its mirror reflection in daylight. They and ε are means over polarisations. The film is free-standing and has that mean ε, and the sunlight is AM1.5G. The sphere is far smaller than the wavelength, and a value for a range is a mean over photon energy.", "The lowest plasmon is taken as the first energy at which ε₁ rises through zero with an ε₂ under 2, or under 5 if that zero is sharp."], "values": {"unscreened_plasma_energy_of_free_electrons_eV": 5.52, "least_unscreened_plasma_energy_over_polarisations_eV": 5.2, "polarisation_of_plasmon_and_onset": "none, as they are those of the mean ε", "lowest_plasmon_eV": null, "interband_onset_eV": null, "reflectance_percent": {"450 nm": 62, "550 nm": 66, "633 nm": 68, "650 nm": 69}, "permittivity_at_633_nm": {"ε1": -13, "ε2": 18}, "interband_ε2": {"0.5 eV": 94, "0.75 eV": 53, "1 eV": 33, "1.25 eV": 26, "1.5 eV": 23, "2 eV": 17, "3 eV": 9.7, "5 eV": 5.7}, "plasmonic_quality_−ε1/ε2_at_633_nm": 0.71, "colour_CIELAB": {"L*": 85, "a*": 1, "b*": 3, "C*": 3}, "sunlight_absorbed_by_an_opaque_piece_percent": 28, "daylight_through_a_10_nm_film_percent": 25, "width_of_hyperbolic_range_eV": 0.0, "absorption_of_a_small_sphere_in_water_um2_per_um3": {"400 to 700 nm": 17, "700 to 1350 nm": 3.8}, "mean_interband_ε2_from_800_to_2500_nm": 41}, "structure": {"cell": {"a": 3.864, "c": 11.631}, "sites": [["Mg", "1a", 0, 0, 0], ["Pd", "1c", 0.5, 0.5, 0], ["Pd", "2e", 0, 0.5, 0.5], ["Pd", "2h", 0.5, 0.5, 0.3363], ["Pd", "4i", 0, 0.5, 0.1726], ["Cu", "2g", 0, 0, 0.3366]], "relaxed_in": "r²SCAN", "starting_structure": "a calculated one from the Alexandria database"}, "ground_state": {"method": "r²SCAN", "program": "dft", "energy_above_hull_meV_per_atom": 21, "magnetic_order": "none"}, "notes_on_the_results": {"notes": ["The free electrons' plasma energy is 5.52 eV (5.7 across c and 5.2 along c). The mean ε₁ first rises through zero at 7.35 eV, but with an ε₂ of 2.2 that is too damped to count as a plasmon. With such a loss a zero counts only if its width is under a fifth of its energy, and this one's width is 6.65 eV. The mean ε has no plasmon up to 24 eV.", "The mean ε₂ of the transitions between bands is already over 1 at 0.3 eV, the lowest energy that is looked at, so no onset is given.", "The absorption of a small sphere of it in water has no strong, clear peak between 0.5 and 5 eV, but rises to 90 μm² per μm³ by 5 eV. The sphere's plasmon needs ε₁ near −3.5 and a small ε₂.", "From 7.32 eV to 7.49 eV, ε₁ is negative for one polarisation and positive for another. But to count as hyperbolic it has to be larger in size than ε₂ in both, and no such range is 0.05 eV wide. Within that stretch it comes nearest at 7.38 eV, where ε is 0.05 + 2.2i across c and −0.04 + 2.2i along c."]}, "run_times": {"this_property": ["r²SCAN single point with independent-particle optics (12 atoms, 384 k-points, 192-point k-mesh for the optics, 206 bands, k·p interpolation between the k-points): 2.2 min on 4 vCPUs (Intel Xeon)."]}}